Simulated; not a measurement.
{"material": "amorphous Ti₅₄Hf₃₇Zr₉ oxide", "family": "amorphous high-κ oxides", "design": {"base": "Ti", "second": "Hf", "second_percent": 37, "third": "Zr", "third_percent": 9, "fourth": null, "fourth_percent": 0, "nitrogen": 0}, "nominal_atomic_percent": {"Hf": 12.33, "O": 66.67, "Ti": 18.0, "Zr": 3.0}, "method": "One cell of this glass, which learned potentials quenched from the melt and DFT then relaxed. One cell's values scatter about the glass's. Springs kept the hot anions from pairing. So fast a quench leaves more disorder than a real glass has, and the composition may really crystallise or unmix. VASP then calculated the cells in r²SCAN+rVV10 at one k-point, without spin. A cell counts as relaxed if no force is over 0.15 eV/Å. A learned potential proposes how the ions follow a strain or a field, and directions in which it slides are pinned. That can leave one cell's modulus a fifth too high. The moduli are Voigt's averages, an upper bound. Neighbours are counted within 1.32 times the cation's usual distance to its three nearest anions, and their means are over the cations. The mean bond length averages each kind of bond's median. The formation energy is from the elements' crystals and molecules, whose runs had their own cutoff and k-meshes, with no correction. The electrons' responses are plain r²SCAN's. The spectrum is of independent electrons on a finer mesh, with the empty bands raised by HSE06's shift. Tauc's line is fitted where α is 30,000 to 200,000 per cm, and no gap is given where it ends well below the cells' lowest transitions. The index is at 633 nm, from ε∞ in a finite field, with that spectrum's dispersion.", "check_against_measurements": {"summary": "Against measurements on dense films and bulk glasses of oxides and oxynitrides, this method's mean error, and its root-mean-square error in a change, were: density 1% low and 5% (45 cases); Young's modulus 18% low and 21% (29 cases); index 1% high and 3% (34 cases); dielectric constant κ 3% low and 37% (76 cases); Tauc gap 13% low and 23% (31 cases, and 1 with no value). Over amorphous materials of all sorts, they were 1% high and 2% for 50 bond lengths, and 1% high and 13% for 53 coordination numbers. No formation energy or thermal conductivity was compared.", "properties": {"density": {"bar": "met", "least_change_taken_as_resolved": "12%"}, "Young's modulus": {"bar": "missed, with an error in a change of 21% (23% among films), against a bar of 11% and 64% for predicting no change", "least_change_taken_as_resolved": "26%"}, "refractive index": {"bar": "missed, with an error in a change of 4.1% among films, against a bar of 3.5% and 19% for predicting no change", "least_change_taken_as_resolved": "7%"}, "dielectric constant κ": {"bar": "missed, with an error in a change of 37% (45% among films), against a bar of 15% and 90% for predicting no change", "least_change_taken_as_resolved": "57%"}, "Tauc gap": {"bar": "missed, with an error in a change of 23%, against a bar of 9% and 39% for predicting no change", "least_change_taken_as_resolved": "26%"}, "mean bond length": {"bar": "missed, with an error in a change of 2.7% among films, against a bar of 2% and 22% for predicting no change", "least_change_taken_as_resolved": "4%"}, "mean coordination number": {"bar": "missed, with an error in a change of 13% (15% among films), against a bar of 10% and 69% for predicting no change", "least_change_taken_as_resolved": "17%"}}}, "atoms_in_the_cell": {"Hf": 12, "O": 66, "Ti": 18, "Zr": 3}, "density_g_per_cm3": 6.353, "youngs_modulus_gpa": 147.097, "mean_coordination": 6.242, "mean_bond_length_angstrom": 2.046, "formation_energy_ev_per_atom": -3.484, "static_dielectric_constant": 26.901, "refractive_index": 2.311, "tauc_gap_ev": 4.089, "bulk_modulus_gpa": 140.331, "shear_modulus_gpa": 55.496, "electronic_dielectric_constant": 5.079, "hse06_gap_between_levels_at_gamma_ev": 3.724, "failures": [], "structure_from_the_learned_potential": {"cubic_cell_side_angstrom": 10.442, "positions_angstrom": {"Hf": [[3.722, 7.842, 1.75], [1.277, 8.133, 3.981], [8.248, 0.707, 7.09], [5.01, 3.977, 0.41], [8.737, 6.471, 4.305], [2.012, 9.437, 9.56], [10.311, 8.489, 7.128], [1.973, 6.05, 9.023], [9.672, 8.083, 0.52], [0.294, 4.283, 5.763], [6.704, 9.535, 1.032], [0.65, 0.94, 5.494]], "O": [[8.811, 4.924, 5.909], [4.637, 1.3, 6.859], [0.302, 10.108, 3.625], [4.89, 1.087, 3.955], [0.134, 2.659, 4.37], [3.653, 5.19, 9.601], [2.112, 1.172, 2.107], [10.343, 7.309, 5.364], [0.021, 8.952, 9.399], [0.684, 3.478, 9.686], [6.055, 5.69, 0.027], [5.366, 7.816, 3.046], [3.013, 7.696, 10.131], [0.994, 0.904, 10.167], [3.735, 6.808, 7.505], [9.438, 6.845, 7.894], [6.749, 5.966, 7.972], [5.334, 8.135, 0.377], [4.467, 9.087, 5.609], [9.403, 4.522, 1.528], [5.197, 2.67, 9.234], [2.069, 6.622, 2.736], [3.191, 2.834, 0.449], [1.452, 9.349, 5.789], [2.285, 4.312, 4.972], [9.041, 9.718, 1.744], [7.996, 2.348, 3.134], [3.589, 0.353, 10.184], [5.341, 2.166, 1.514], [8.956, 1.623, 8.946], [4.209, 5.719, 1.867], [7.877, 8.599, 10.093], [5.952, 8.34, 8.066], [7.257, 3.563, 0.041], [1.321, 9.091, 1.169], [6.726, 10.323, 5.806], [8.404, 9.064, 7.431], [2.305, 1.999, 8.138], [0.71, 6.35, 0.215], [0.018, 0.225, 7.366], [2.487, 7.136, 5.361], [1.645, 7.919, 8.008], [4.627, 9.927, 1.841], [8.329, 8.463, 4.389], [6.984, 0.825, 0.287], [6.105, 3.225, 4.909], [8.604, 6.384, 10.258], [4.305, 5.669, 4.424], [3.971, 3.283, 3.27], [10.123, 7.318, 2.59], [6.259, 4.341, 2.328], [6.775, 10.07, 3.029], [1.587, 5.167, 7.228], [9.016, 0.656, 5.185], [6.807, 5.983, 4.873], [10.226, 1.973, 1.679], [6.582, 0.475, 8.311], [7.408, 2.745, 7.35], [1.563, 4.142, 2.056], [2.464, 1.461, 5.176], [7.63, 6.407, 2.468], [10.149, 5.015, 3.785], [3.423, 9.787, 7.974], [4.539, 4.262, 6.646], [0.088, 2.622, 6.844], [3.075, 8.978, 3.392]], "Ti": [[7.106, 2.067, 9.432], [3.831, 1.133, 1.412], [0.318, 1.942, 8.653], [0.475, 5.699, 1.934], [3.303, 5.521, 6.122], [3.106, 4.819, 3.203], [0.533, 0.195, 1.836], [6.187, 2.649, 3.185], [1.408, 2.723, 0.734], [4.936, 9.722, 3.85], [9.586, 3.17, 2.917], [5.847, 6.057, 3.295], [7.867, 7.477, 8.458], [3.873, 1.437, 8.552], [5.578, 9.956, 7.077], [7.737, 5.257, 0.871], [8.49, 10.021, 3.723], [2.996, 8.465, 6.584]], "Zr": [[6.851, 4.447, 6.532], [4.034, 2.566, 5.339], [5.029, 6.912, 9.203]]}}, "structure_relaxed_by_dft": {"cubic_cell_side_angstrom": 10.424, "positions_angstrom": {"Hf": [[3.708, 7.82, 1.741], [1.268, 8.12, 3.975], [8.237, 0.712, 7.077], [4.997, 3.972, 0.394], [8.717, 6.468, 4.296], [2.003, 9.428, 9.544], [10.289, 8.466, 7.109], [1.954, 6.035, 9.012], [9.662, 8.071, 0.52], [0.297, 4.304, 5.747], [6.694, 9.505, 1.046], [0.655, 0.943, 5.476]], "O": [[8.784, 4.907, 5.88], [4.63, 1.292, 6.831], [0.308, 10.095, 3.626], [4.906, 1.09, 3.948], [0.139, 2.672, 4.357], [3.641, 5.174, 9.587], [2.104, 1.166, 2.096], [10.357, 7.241, 5.354], [0.012, 8.939, 9.375], [0.71, 3.487, 9.659], [6.042, 5.685, 0.032], [5.345, 7.809, 3.052], [2.996, 7.674, 10.122], [0.984, 0.906, 10.14], [3.712, 6.79, 7.502], [9.421, 6.816, 7.865], [6.73, 5.948, 7.962], [5.316, 8.123, 0.379], [4.438, 9.107, 5.603], [9.386, 4.514, 1.519], [5.192, 2.656, 9.22], [2.059, 6.606, 2.74], [3.186, 2.825, 0.451], [1.437, 9.325, 5.782], [2.28, 4.314, 4.949], [9.02, 9.7, 1.755], [7.986, 2.31, 3.132], [3.573, 0.354, 10.171], [5.341, 2.166, 1.508], [8.945, 1.631, 8.93], [4.202, 5.706, 1.866], [7.859, 8.584, 10.084], [5.945, 8.31, 8.033], [7.232, 3.56, 0.043], [1.304, 9.077, 1.161], [6.739, 10.299, 5.81], [8.396, 9.054, 7.436], [2.304, 1.978, 8.109], [0.698, 6.352, 0.22], [0.026, 0.232, 7.353], [2.509, 7.134, 5.344], [1.631, 7.902, 7.999], [4.613, 9.905, 1.84], [8.367, 8.465, 4.428], [6.973, 0.814, 0.299], [6.1, 3.232, 4.89], [8.593, 6.373, 10.23], [4.301, 5.642, 4.413], [3.964, 3.265, 3.253], [10.098, 7.316, 2.586], [6.265, 4.339, 2.327], [6.76, 10.033, 3.045], [1.581, 5.166, 7.207], [9.003, 0.68, 5.177], [6.789, 5.998, 4.871], [10.204, 1.972, 1.675], [6.556, 0.473, 8.306], [7.389, 2.726, 7.329], [1.558, 4.134, 2.048], [2.465, 1.457, 5.133], [7.612, 6.418, 2.456], [10.125, 5.012, 3.762], [3.419, 9.765, 7.97], [4.524, 4.251, 6.637], [0.097, 2.635, 6.824], [3.059, 8.963, 3.384]], "Ti": [[7.103, 2.057, 9.425], [3.829, 1.136, 1.419], [0.326, 1.945, 8.619], [0.468, 5.695, 1.942], [3.293, 5.512, 6.109], [3.094, 4.799, 3.185], [0.516, 0.199, 1.834], [6.176, 2.641, 3.172], [1.405, 2.718, 0.729], [4.905, 9.696, 3.843], [9.559, 3.166, 2.913], [5.834, 6.045, 3.294], [7.856, 7.455, 8.449], [3.879, 1.421, 8.526], [5.583, 9.926, 7.071], [7.724, 5.243, 0.867], [8.474, 10.02, 3.727], [2.985, 8.444, 6.584]], "Zr": [[6.838, 4.438, 6.517], [4.03, 2.558, 5.325], [5.016, 6.897, 9.193]]}}, "run_times": ["melt and quench on the learned potential PET-MAD-S 1.6 (with VASP's single points, to correct its pressure), 6 runs (99 to 102 atoms): 3,931 to 5,032 s each on 4 vCPUs (AMD EPYC, Intel Xeon).", "r²SCAN+rVV10 relaxation in VASP, 6 runs (99 to 102 atoms): 223 to 1,346 s each on 16 vCPUs (AMD EPYC, Intel Xeon).", "r²SCAN response to a field in VASP, 4 runs (99 to 102 atoms): 958 to 1,740 s each on 16 vCPUs (AMD EPYC, Intel Xeon).", "r²SCAN+rVV10 force constants in VASP, 4 runs (99 to 102 atoms): 817 to 1,574 s each on 16 vCPUs (AMD EPYC, Intel Xeon).", "r²SCAN+rVV10 elastic constants in VASP, 6 runs (99 to 102 atoms): 675 to 1,410 s each on 16 vCPUs (AMD EPYC, Intel Xeon).", "HSE06 levels in VASP, 4 runs (99 to 102 atoms): 178 to 280 s each on 16 vCPUs (AMD EPYC, Intel Xeon).", "r²SCAN optical spectrum in VASP, 4 runs (99 to 102 atoms): 627 to 855 s each on 16 vCPUs (AMD EPYC, Intel Xeon)."]}